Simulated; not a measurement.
{"formula": "PuTc4As2", "space_group": "Cmmm", "property": "Bader charges", "method": {"name": "r²SCAN, with Bader's analysis of the density", "program": "our DFT code", "known_error": "In our tests on over 100 crystals, our DFT code's and VASP's mean charges of an element differed by 0.01 e in the median, and by about 0.3 e at most, in perchlorates, where our DFT code's match a calculation with all the electrons."}, "notes": ["Sites are numbered by element in the order of the structure's list, and are given only where an element's atoms differ by 0.05 e or more.", "A Bader charge is not an oxidation state: in a salt it's usually smaller, and in an alloy it also counts how the atoms share the space.", "Our own script averages the atoms' charges, and gives any maximum of the density on a bond between two like atoms of a non-metal or metalloid to those atoms.", "Electrons between the atoms, as in an electride, count as an atom's unless the density has a maximum there.", "The values leave out spin–orbit coupling.", "The remaining notes are on the crystal's structure and ground state.", "A partly filled 5f shell has several states in r²SCAN, and a calculation can end in one that is up to 0.1 eV per atom above the lowest, with another gap and another ranking of the magnetic orders. In our tests, r²SCAN's volumes for metals with moments on plutonium ran from 6% too small to 10% too large.", "The ground state's moments on plutonium are the spins alone, without the orbital moments that spin–orbit coupling brings. The real moments on plutonium, and their order, may be quite different, and in many such metals they vanish.", "DFT can miss strong correlation in the 5f bands of plutonium, so the real states at the Fermi level may be quite different.", "r²SCAN can give a metal moments that are too large, or that the real one lacks, and can choose the wrong order."], "values": {"mean_charges_e": {"Pu": 1.42, "Tc": 0.03, "As": -0.78}, "charges_of_unlike_sites_e": {"Tc1": 0.07, "Tc2": 0.0}, "mean_basin_volumes_Å3": {"Pu": 20.8, "Tc": 15.3, "As": 18.5}}, "structure": {"cell": {"a": 4.119, "b": 14.286, "c": 4.044}, "sites": [["Pu", "2a", 0, 0, 0], ["Tc", "4i", 0, 0.3022, 0], ["Tc", "4j", 0, 0.1894, 0.5], ["As", "4j", 0, 0.4096, 0.5]], "relaxed_in": "r²SCAN", "starting_structure": "a calculated one from the Alexandria database"}, "ground_state": {"method": "r²SCAN", "program": "our DFT code", "energy_above_hull_meV_per_atom": 0, "magnetic_order": "antiferromagnetic"}, "run_times": {"this_property": ["Our DFT code, r²SCAN single point with Bader charges, with its SCF unconverged (14 atoms, 400 k-points, spin-polarised): 10 min on 16 vCPUs (Intel Xeon).", "Our DFT code, r²SCAN single point with Bader charges (14 atoms, 400 k-points, spin-polarised): 9.8 min on 32 vCPUs (Intel Xeon).", "Together these used 7.9 vCPU-hours."]}}